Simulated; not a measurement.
{"formula": "YMg15", "space_group": "P-6m2", "property": "relaxed structure and formation energy", "method": {"name": "r²SCAN", "program": "dft", "known_error": "On alloys and other crystals with few anions or none in our tests, it missed measured formation enthalpies by 0.05 eV per atom and volumes by 1.5% on average. Its competing phases and elements may have used any of our builds. Put on one zero, their energies agreed within 0.13 meV per atom in nine of ten, but about one magnetic run in fifty ended in another state."}, "notes": ["A learned potential took the relaxation's first steps, and DFT finished it. No distortion of lower symmetry was looked for, except any that an order of spins or orbitals brings, so the crystal may be unstable against one.", "The hull is built from a list of measured and predicted phases of these elements, in the same method. Most of those were relaxed by a learned potential and then loosely by DFT, which in a few left the potential's cell as it was.", "In our tests the cohesive energies of 22 transition metals missed by 0.4 eV per atom on average, and a compound carries its elements' errors in proportion.", "The states at the Fermi level are averaged over about 0.1 eV.", "A label such as Mg1 counts that element's sites, in the structure's order.", "The formation energy is relative to hcp Y (ferromagnetic in r²SCAN, unlike the real metal; the moments lower that metal by about 40 meV per Y atom) and hcp Mg.", "Our list of phases has no other structure of this formula, so none was compared.", "The relaxed crystal is itself among the listed phases, one from the Materials Project."], "values": {"formation_energy_eV_per_atom": -0.001, "energy_above_hull_meV_per_atom": 25, "cohesive_energy_eV_per_atom": 1.86, "band_gap_eV": 0.0, "states_at_fermi_level_per_eV_per_atom": 0.44, "unenhanced_sommerfeld_coefficient_mJ_per_K2_per_mol_of_atoms": 1.05, "density_g_per_cm3": 2.01, "volume_Å3_per_atom": 23.46, "magnetic_order": "none", "dimensions_of_bonding": 3, "is_polar": false, "nearest_neighbours_Å": {"Mg–Mg": 3.13, "Y–Mg": 3.23}, "neighbours": {"Y": "12 Mg (6 at 3.23 and 6 at 3.25 Å) [anticuboctahedron]", "Mg1": "12 Mg (6 at 3.14 and 6 at 3.25 Å) [anticuboctahedron]", "Mg2": "12 Mg (3 at 3.15, 3 at 3.24 and 6 at 3.25 Å) [anticuboctahedron]", "Mg3": "10 Mg at 3.13 to 3.36 Å and 2 Y at 3.25 Å [anticuboctahedron]", "Mg4": "12 Mg at 3.15 to 3.28 Å [anticuboctahedron]", "Mg5": "11 Mg at 3.14 to 3.25 Å and 1 Y at 3.23 Å [anticuboctahedron]"}, "lowest_mixture_of_other_formulas": [{"formula": "Mg", "share_of_atoms": 0.719}, {"formula": "Y2Mg7", "space_group": "Cmcm", "share_of_atoms": 0.281, "formation_energy_eV_per_atom": -0.092, "structure_is_by_analogy": true}], "energy_above_that_mixture_meV_per_atom": 25}, "structure": {"cell": {"a": 6.492, "c": 10.284}, "sites": [["Y", "1a", 0, 0, 0], ["Mg", "1b", 0, 0, 0.5], ["Mg", "2h", "1/3", "2/3", 0.2418], ["Mg", "3j", 0.506, 0.494, 0], ["Mg", "3k", 0.4981, 0.5019, 0.5], ["Mg", "6n", 0.833, 0.167, 0.2551]], "relaxed_in": "r²SCAN", "before_relaxation": {"source": "a calculated one from the Materials Project", "space_group": "P-6m2", "cell": {"a": 6.48, "c": 10.278}, "sites": [["Y", "1a", 0, 0, 0], ["Mg", "1b", 0, 0, 0.5], ["Mg", "2h", "1/3", "2/3", 0.2434], ["Mg", "3j", 0.5051, 0.4949, 0], ["Mg", "3k", 0.4993, 0.5007, 0.5], ["Mg", "6n", 0.8327, 0.1673, 0.2548]]}}, "notes_on_the_results": {"notes": ["No lower state came from starting with parallel or opposed spins."]}, "run_times": {"relaxation_and_ground_state": ["The learned potential PET-MAD, first guess at the structure, which DFT may not use (16 atoms): 11 s on 4 vCPUs (AMD EPYC).", "r²SCAN single point, 4 runs (16 atoms): from 13 s (144 k-points, light settings) to 30 s (144 k-points, spin-polarised, light settings) on 4 vCPUs (AMD EPYC), summing to 95 s.", "r²SCAN single point, 4 runs: from 16 s (16 atoms, 700 k-points) to 28 s (32 atoms, 72 k-points, spin-polarised, light settings) on 16 vCPUs (AMD EPYC), summing to 91 s.", "r²SCAN relaxation (16 atoms, 144 k-points, 5 steps): 13 s on 16 vCPUs (AMD EPYC).", "r²SCAN single point with band energies (16 atoms, 144 k-points, bands at 74 k-points): 15 s on 16 vCPUs (AMD EPYC).", "Together these used 39 vCPU-minutes."]}}